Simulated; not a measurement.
{"formula": "NdOs4As12", "space_group": "Im-3", "property": "optical response and colour of a metal", "method": {"name": "r²SCAN", "program": "our DFT code", "known_error": "In our tests on 21 metals, its reflectance near 633 nm missed the measured one by 4 percentage points in the median, but by 19 to 28 in copper, TiN and AuAl₂, and in an earlier test by 38 in VN."}, "notes": ["The spectrum is that of independent particles, without local fields or spin–orbit coupling. The free electrons' damping isn't calculated, but taken as 0.1 eV. The transitions between bands are smeared by 0.1 eV, and their lifetimes, which would smooth peaks and dips, are left out.", "A reflectance is a flat surface's at normal incidence, and the colour is that of its mirror reflection in daylight. They and ε are means over polarisations. The film is free-standing and has that mean ε, and the sunlight is AM1.5G. The sphere is far smaller than the wavelength, and a value for a range is a mean over photon energy. The dip is the lowest clear local minimum from 390 to 750 nm, and its place is only rough.", "The 4f electrons of Nd are held in the core, so every transition from or to them is missing.", "The lowest plasmon is taken as the first energy at which ε₁ rises through zero with an ε₂ under 2, or under 5 if that zero is sharp. The strongest peak of energy loss can lie far higher. Over 8 eV ε₁ often grazes zero, so the plasmon can be many eV wide, and another zero could have counted. Its energy hasn't been tested against measurement.", "The remaining notes are on the crystal's structure and ground state.", "Nd is calculated as trivalent, with its 4f electrons held in the core, so their moment and levels are left out. Its PAW file is pslibrary's, regenerated with an added f projector that was set by agreement with VASP.", "The ground state's values with spin–orbit coupling are our DFT code's without it, plus the changes that VASP finds in r²SCAN, since our DFT code can't add it with our PAW files that hold 4f electrons in the core."], "values": {"unscreened_plasma_energy_of_free_electrons_eV": 2.04, "lowest_plasmon_eV": 19.38, "interband_onset_eV": null, "reflectance_percent": {"450 nm": 46, "550 nm": 43, "633 nm": 44, "650 nm": 44}, "permittivity_at_633_nm": {"ε1": 17, "ε2": 14}, "dip_in_reflectance": {"wavelength_nm": 530, "reflectance_percent": 43}, "interband_ε2": {"0.5 eV": 11, "0.75 eV": 3.2, "1 eV": 4.3, "1.25 eV": 4.5, "1.5 eV": 13, "2 eV": 13, "3 eV": 18, "5 eV": 16}, "colour_CIELAB": {"L*": 72, "a*": 2, "b*": -3, "C*": 3}, "sunlight_absorbed_by_an_opaque_piece_percent": 56, "daylight_through_a_10_nm_film_percent": 27, "absorption_of_a_small_sphere_in_water_um2_per_um3": {"400 to 700 nm": 6.4, "700 to 1350 nm": 1.9}, "mean_interband_ε2_from_800_to_2500_nm": 6.0}, "structure": {"cell": {"a": 8.567}, "sites": [["Nd", "2a", 0, 0, 0], ["Os", "8c", 0.25, 0.25, 0.25], ["As", "24g", 0, 0.1488, 0.3483]], "relaxed_in": "r²SCAN", "starting_structure": "a calculated one from the Materials Project"}, "ground_state": {"method": "r²SCAN", "program": "our DFT code", "energy_above_hull_meV_per_atom": 4, "magnetic_order_without_4f_moments": "none"}, "notes_on_the_results": {"notes": ["The mean ε₁ first rises through zero at 0.56 eV, but with an ε₂ of 11 that is too damped to count as a plasmon. The lowest zero that is sharp, or has little loss, is the plasmon at 19.38 eV.", "Up to 8 eV, the mean ε₂ of the transitions between bands has local peaks of 16 at 1.7 eV and 25 at 4.0 eV. It is already over 1 at 0.3 eV, the lowest energy that is looked at, so no onset is given. A clear window, in which it stays under 1 just above the plasmon, is looked for only where the plasmon lies under 5 eV.", "Between 0.5 and 5 eV, a small sphere of it in water absorbs with its most prominent peak at 0.60 eV, where its cross-section for each volume is 5.2 μm² per μm³ and ε is 2.0 + 9.1i. By 5 eV that cross-section has risen further, to 33. The sphere's plasmon needs ε₁ near −3.5 and a small ε₂."]}, "run_times": {"this_property": ["Our DFT code, r²SCAN single point with independent-particle optics (17 atoms, 6×6×6 k-mesh, 245 bands, k·p interpolation between the k-points): 2.6 min on 4 vCPUs (AMD EPYC)."]}}